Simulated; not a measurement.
{"formula": "ZnCr2S4", "space_group": "Fd-3m", "property": "Raman spectrum", "method": {"name": "harmonic modes at Γ, from force constants by displacements in r²SCAN", "program": "The DFT code, with our own scripts for the modes and their symmetries", "known_error": "In our tests on 11 magnets with a gap, ten of them with a U, half of 62 measured Raman lines were met within 1.2%, and nine in ten within 3.8%."}, "notes": ["Only a few kinds of bond are examined in naming a mode's motion, so it may also stretch others.", "Scattering by magnons is left out.", "The remaining notes are on the crystal's structure and ground state.", "r²SCAN can choose the wrong magnetic order, or give one to a crystal that really has none."], "caution": "The crystal's structure or ground state is in some doubt; see the notes after the results.", "values": {"lines_allowed_by_symmetry": 5, "strongest_line_cm-1": null, "strongest_line_percent_of_area": null, "strongest_line_efficiency_1e-9_per_cm_per_sr": null, "total_efficiency_1e-9_per_cm_per_sr": null, "lines": [{"frequency_cm-1": 132, "symmetry": "T2g", "kinetic_energy_and_motion": "Zn 88%"}, {"frequency_cm-1": 257, "symmetry": "Eg", "kinetic_energy_and_motion": "S 100%"}, {"frequency_cm-1": 291, "symmetry": "T2g", "kinetic_energy_and_motion": "S 94%"}, {"frequency_cm-1": 344, "symmetry": "T2g", "kinetic_energy_and_motion": "S 94%; stretches Zn–S and Cr–S"}, {"frequency_cm-1": 386, "symmetry": "A1g", "kinetic_energy_and_motion": "S 100%; stretches Zn–S and Cr–S"}], "optical_modes_by_where_symmetry_allows_them": {"Raman": "A1g + Eg + 3T2g", "infrared": "4T1u", "neither Raman nor infrared": "2A2u + 2Eu + T1g + 2T2u"}}, "structure": {"origin_choice": 2, "cell": {"a": 10.004}, "sites": [["Zn", "8a", 0.125, 0.125, 0.125], ["Cr", "16d", 0.5, 0.5, 0.5], ["S", "32e", 0.2596, 0.2596, 0.2596]], "relaxed_in": "r²SCAN", "starting_structure": "a measured one from the Crystallography Open Database"}, "ground_state": {"method": "r²SCAN", "program": "dft", "energy_above_hull_meV_per_atom": 0, "magnetic_order": "ferromagnetic"}, "notes_on_the_results": {"notes": ["The lines' areas aren't calculated. The DFT code gives a magnet's only in a GGA, and in PBEsol without a U this one has no gap, or almost none.", "A separate calculation of its harmonic spectrum, by frozen waves, found no imaginary mode at its own wavevectors.", "The remaining notes are on the crystal's structure and ground state.", "The gap depends on the magnetic order: on the k-points of the final runs in r²SCAN, an order with opposed spins at +1.5 meV per Cr has a gap about 0.7 eV wider than the given order's.", "Without a U, the gap in r²SCAN of a compound with moments on an open d shell can be several times too narrow."]}, "run_times": {"this_property": ["r²SCAN finite-difference Γ-point phonons with their ground state (14 atoms, 5×5×5 k-mesh, spin-polarised): 97 s on 16 vCPUs (Intel Xeon).", "PBEsol single point (14 atoms, 4×4×4 k-mesh, spin-polarised): 7 s on 4 vCPUs (AMD EPYC).", "Together these used 26 vCPU-minutes."]}}